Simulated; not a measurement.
{"formula": "Ti2NiP5", "space_group": "Pnma", "property": "surface energy and work function", "of": {"face": "(1 0 0)", "termination": "P, with P at 1.19 Å and TiNi at 1.88 Å beneath it as cut"}, "method": {"name": "r²SCAN on a slab", "program": "dft", "known_error": "In our r²SCAN tests, work functions were 0.2 eV too low on average and up to 0.7 (37 faces of 16 crystals), and five elements' mean surface energies within 21% of measurement; compounds' are untested."}, "notes": ["The slab has no spin, so any moment that Ni would take up at the face is left out.", "The surface stress is rough: in our test on one face of a metal, it went from 0.8 to 1.9 N/m with the mesh and the thickness.", "The cut isn't flat, but goes round some atoms.", "The cut breaks 9.7 Ni–P (2.30 Å), 9.7 Ti–P (2.56 Å), 4.8 P–P (2.19 Å) and 4.8 Ti–Ni (2.88 Å) bonds per nm², for the two new faces together.", "The slab is bare and stoichiometric. A learned potential (PET-OMat) chose its cut and starting positions, from which r²SCAN relaxed it. A reconstruction may have been missed, and no other thickness was tried."], "caution": "Some of these results are doubtful; see the notes after them.", "values": {"surface_energy_J_per_m2": 1.36, "work_function_eV": 4.72, "tensile_surface_stress_averaged_over_directions_N_per_m": 1.7, "outer_atoms_move_out_from_slab_middle_A": {"P": -0.74}}, "structure": {"cell": {"a": 11.128, "b": 3.323, "c": 12.413}, "sites": [["Ti", "4c", 0.0964, 0.25, 0.234], ["Ti", "4c", 0.344, 0.25, 0.401], ["Ni", "4c", 0.3451, 0.25, 0.1709], ["P", "4c", 0.0666, 0.25, 0.0353], ["P", "4c", 0.0736, 0.25, 0.769], ["P", "4c", 0.2829, 0.25, 0.6131], ["P", "4c", 0.3241, 0.25, 0.8742], ["P", "4c", 0.4375, 0.25, 0.018]], "relaxed_in": "r²SCAN", "starting_structure": "a calculated one from the Materials Project", "slab": {"atoms": 32, "thickness_A": 11.1, "surface_cell": {"a": 3.32, "b": 12.41, "gamma": 90.0}}}, "ground_state": {"method": "r²SCAN", "program": "dft", "energy_above_hull_meV_per_atom": 0, "magnetic_order": "none"}, "notes_on_the_results": {"notes": ["Relaxing forms new P–P bonds of 2.23 Å in place of severed ones.", "It moves P atoms by up to 1.4 Å, so the values are of a face that has rearranged, and may no longer end as it was cut.", "Another cut of this face gives 1.43 J/m²."]}, "run_times": {"this_property": ["The learned potential PET-OMat, first guess at the structure, which DFT may not use (32 atoms): 8 s on 4 vCPUs (Intel Xeon).", "The learned potential PET-OMat, screening and relaxations of candidate slabs, 5 runs: from 56 s (at most 112 atoms, 1 face) to 6.1 min (at most 112 atoms, 7 faces) on 16 vCPUs (AMD EPYC), summing to 15 min.", "r²SCAN relaxation in a fixed cell, 4 runs (cell with vacuum): from 44 s (32 atoms, 33 k-points, 6 steps) to 2.3 min (64 atoms, 33 k-points, 6 steps) on 16 vCPUs (Intel Xeon), summing to 4.9 min.", "r²SCAN single point, 7 runs: from 32 s (32 atoms, 510 k-points) to 1.9 min (64 atoms, 68 k-points, cell with vacuum) on 16 vCPUs, summing to 6.4 min.", "Together these used 7.0 vCPU-hours.", "These runs were for 4 cuts of its faces together."]}}